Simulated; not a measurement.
{"formula": "HoBi2O4Br", "space_group": "P4/mmm", "property": "orbital make-up of the electronic states", "method": {"name": "r²SCAN, with Löwdin's projections of the states", "program": "our DFT code", "known_error": "In our tests on 61 crystals, our DFT code and VASP agreed within 0.05 eV on a centre and 1 point on a share nine times in ten, but another choice of orbitals often changes a share by 10 to 60% of itself, and typically moves a centre by 0.1 eV, or by 0.3 for an early metal's d and 0.7 for a metal's p."}, "notes": ["Our DFT code projects the states on free atoms' orbitals, made orthogonal by Löwdin's method, and our own script averages over energy, so counts and shares are approximate.", "A shell's centre is the mean energy of the middle 80% of its filled states, over all its element's atoms, and its marks are the means around their 10% and 90% points. Its count includes its share of the bonds, so a formally empty shell has one too.", "What a shell has below the lowest energy that is counted, as in the 2s bands of N, O and F, is left out, so its count can be short.", "Energies are from the valence-band top, and states are counted down to −12 eV, or −17 for Bi 6s. A shell may have gaps between its marks, so its centre is a mean and needn't be a level. Weight in a distant band can pull a mark far out, and the centre too.", "The shares of the highest filled and the lowest empty state are means over any states that are degenerate with them. Those within 0.3 eV can differ, since a flatter band nearby can outweigh that state.", "The rest of the states lies in shells that aren't named, such as most elements' outer s, or in no orbital, as between the atoms. Most metals' empty p shells aren't projected on, so their neighbours' counts and shares take in part of that weight.", "The d shell of Ho is wide enough to take in part of the neighbours' states, so its weight in the filled states can be too high.", "These states are calculated without spin–orbit coupling, which would split Bi 6p and Br 4p.", "The remaining notes are on the crystal's structure and ground state.", "Ho is calculated as trivalent, with its 4f electrons held in the core, so their moment and levels are left out. Its PAW file is pslibrary's, regenerated with an added f projector that was set by agreement with VASP.", "The gap in r²SCAN is typically 20 to 30% too narrow, by our tests.", "With spin–orbit coupling a gap in r²SCAN is usually too narrow, so it needn't be nearer the real one than the gap without.", "The ground state's values with spin–orbit coupling are our DFT code's without it, plus the changes that VASP finds in r²SCAN, since our DFT code can't add it with our PAW files that hold 4f electrons in the core."], "caution": "The crystal's structure or ground state is in some doubt; see the notes after the results.", "structure": {"cell": {"a": 3.867, "c": 9.248}, "sites": [["Ho", "1a", 0, 0, 0], ["Bi", "2h", 0.5, 0.5, 0.2671], ["O", "4i", 0, 0.5, 0.1473], ["Br", "1b", 0, 0, 0.5]], "relaxed_in": "r²SCAN", "starting_structure": "a measured one from the Crystallography Open Database"}, "values": {"filled_shells": {"Ho 5d": {"electrons_per_atom": 1.1, "centre_eV": -3.1, "lower_mark_eV": -5.0, "upper_mark_eV": -1.3}, "Bi 6s": {"electrons_per_atom": 1.7, "centre_eV": -8.32, "lower_mark_eV": -10.1, "upper_mark_eV": -1.3}, "Bi 6p": {"electrons_per_atom": 1.4, "centre_eV": -3.51, "lower_mark_eV": -4.7, "upper_mark_eV": -1.4}, "O 2p": {"electrons_per_atom": 5.0, "centre_eV": -2.46, "lower_mark_eV": -5.0, "upper_mark_eV": -0.9}, "Br 4p": {"electrons_per_atom": 5.6, "centre_eV": -1.76, "lower_mark_eV": -3.6, "upper_mark_eV": -0.9}}, "shares_within_0.3_eV_of_the_valence_band_top_percent": {"O 2p": 54, "Br 4p": 24, "Bi 6s": 13, "Bi 6p": 7, "Ho 5d": 1, "the rest": 1}, "shares_within_0.3_eV_of_the_conduction_band_bottom_percent": {"Bi 6p": 74, "Bi 6s": 3, "Ho 5d": 3, "O 2p": 3, "Br 4p": 2, "the rest": 15}, "shares_of_the_highest_filled_state_percent": {"O 2p": 51, "Br 4p": 25, "Bi 6s": 15, "Bi 6p": 8, "Ho 5d": 1, "the rest": 1}, "shares_of_the_lowest_empty_state_percent": {"Bi 6p": 77, "Bi 6s": 3, "Ho 5d": 3, "the rest": 16}}, "ground_state": {"method": "r²SCAN", "program": "our DFT code", "energy_above_hull_meV_per_atom": 0, "magnetic_order_without_4f_moments": "none"}, "notes_on_the_results": {"notes": ["The remaining notes are on the crystal's structure and ground state.", "The ground state's band edges weren't searched for again with spin–orbit coupling, so its gap with that may be too wide."]}, "run_times": {"this_property": ["Our DFT code, r²SCAN single point with density of states (8 atoms, 147 k-points, 1,176-point k-mesh for the density of states): 8 s on 16 vCPUs (AMD EPYC)."]}}